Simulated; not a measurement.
{"formula": "Co3Rh2Ga8", "space_group": "Cmmm", "property": "orbital make-up of the electronic states", "method": {"name": "r²SCAN, with Löwdin's projections of the states", "program": "our DFT code", "known_error": "In our tests on 61 crystals, our DFT code and VASP agreed within 0.05 eV on a centre and 1 point on a share nine times in ten, but another choice of orbitals often changes a share by 10 to 60% of itself, and typically moves a centre by 0.1 eV, or by 0.3 for an early metal's d and 0.7 for a metal's p."}, "notes": ["Our DFT code projects the states on free atoms' orbitals, made orthogonal by Löwdin's method, and our own script averages over energy, so counts and shares are approximate.", "A shell's centre is the mean energy of the middle 80% of its filled states, over all its element's atoms, and its marks are the means around their 10% and 90% points. Its count includes its share of the bonds, so a formally empty shell has one too.", "Energies are from the Fermi level, and states are counted down to −12 eV, or −17 for Ga 4s and Ga 4p. A shell may have gaps between its marks, so its centre is a mean and needn't be a level. Weight in a distant band can pull a mark far out, and the centre too.", "Densities of states are of both spins, and are converged to about 5%, except beside narrow peaks and in dips. Those at the Fermi level are averaged over about 0.1 eV, so beside a steep edge they take in its tail.", "The rest of the states lies in shells that aren't named, such as most elements' outer s, or in no orbital, as between the atoms. Most metals' empty p shells aren't projected on, so their neighbours' counts and shares take in part of that weight.", "The remaining notes are on the crystal's structure and ground state.", "r²SCAN puts the magnetic metals Cr, Fe and Co too low in energy beside many of their compounds, so one that has been made can seem unstable, most of all where that element is among its competing phases."], "values": {"filled_shells": {"Co 3d": {"electrons_per_atom": 8.0, "centre_eV": -1.46, "lower_mark_eV": -3.5, "upper_mark_eV": -0.5}, "Rh 4d": {"electrons_per_atom": 8.4, "centre_eV": -2.76, "lower_mark_eV": -5.0, "upper_mark_eV": -1.1}, "Ga 4s": {"electrons_per_atom": 1.0, "centre_eV": -6.97, "lower_mark_eV": -9.9, "upper_mark_eV": -3.5}, "Ga 4p": {"electrons_per_atom": 2.1, "centre_eV": -3.88, "lower_mark_eV": -8.4, "upper_mark_eV": -0.9}}, "states_at_the_fermi_level_per_eV_per_atom": 0.4, "mean_states_per_eV_per_atom_in_ranges_from_the_fermi_level": {"−1.5 to 0 eV": 1.07, "−0.3 to 0 eV": 0.59, "0 to 0.3 eV": 0.34, "0 to 1.5 eV": 0.36}, "shares_at_the_fermi_level_percent": {"Co 3d": 43, "Ga 4p": 33, "Rh 4d": 15, "Ga 4s": 4, "the rest": 5}, "states_at_the_fermi_level_per_eV_per_atom_of_its_element": {"Co 3d": 0.74, "Rh 4d": 0.4, "Ga 4s": 0.029, "Ga 4p": 0.21}}, "structure": {"cell": {"a": 8.005, "b": 11.67, "c": 4.033}, "sites": [["Co", "2a", 0, 0, 0], ["Co", "4h", 0.2392, 0, 0.5], ["Rh", "4i", 0, 0.2447, 0], ["Ga", "4j", 0, 0.1244, 0.5], ["Ga", "4j", 0, 0.3869, 0.5], ["Ga", "8p", 0.2366, 0.3832, 0]], "relaxed_in": "r²SCAN", "starting_structure": "a calculated one from the Alexandria database"}, "ground_state": {"method": "r²SCAN", "program": "our DFT code", "energy_above_hull_meV_per_atom": 65, "magnetic_order": "none"}, "notes_on_the_results": {"notes": ["Within 1.5 eV of the Fermi level the density of states, per eV and atom and averaged over about 0.1 eV, is highest (1.58) at −1.05 eV. It stays above half of that from −2.33 to −0.58 eV, which reaches beyond those 1.5 eV. Within 1.5 eV of the Fermi level it is lowest (0.27) at +0.50 eV."]}, "run_times": {"this_property": ["Our DFT code, r²SCAN single point with density of states (13 atoms, 324 k-points, 1,600-point k-mesh for the density of states): 27 s on 16 vCPUs (AMD EPYC)."]}}